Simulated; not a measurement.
{"formula": "ZrTa3", "space_group": "Cmmm", "property": "orbital make-up of the electronic states", "method": {"name": "r²SCAN, with Löwdin's projections of the states", "program": "our DFT code", "known_error": "In our tests on 61 crystals, our DFT code and VASP agreed within 0.05 eV on a centre and 1 point on a share nine times in ten, but another choice of orbitals often changes a share by 10 to 60% of itself, and typically moves a centre by 0.1 eV, or by 0.3 for an early metal's d and 0.7 for a metal's p."}, "notes": ["Our DFT code projects the states on free atoms' orbitals, made orthogonal by Löwdin's method, and our own script averages over energy, so counts and shares are approximate.", "A shell's centre is the mean energy of the middle 80% of its filled states, over all its element's atoms, and its marks are the means around their 10% and 90% points. Its count includes its share of the bonds, so a formally empty shell has one too.", "Energies are from the Fermi level, and states are counted down to −17 eV. A shell may have gaps between its marks, so its centre is a mean and needn't be a level. Weight in a distant band can pull a mark far out, and the centre too.", "Densities of states are of both spins, and are converged to about 5%, except beside narrow peaks and in dips. Those at the Fermi level are averaged over about 0.1 eV, so beside a steep edge they take in its tail.", "The rest of the states lies in shells that aren't named, such as most elements' outer s, or in no orbital, as between the atoms. Most metals' empty p shells aren't projected on, so their neighbours' counts and shares take in part of that weight.", "These states are calculated without spin–orbit coupling, which would split Ta 5d."], "structure": {"cell": {"a": 3.316, "b": 4.769, "c": 9.668}, "sites": [["Zr", "2a", 0, 0, 0], ["Ta", "2d", 0, 0, 0.5], ["Ta", "4l", 0, 0.5, 0.2649]], "relaxed_in": "r²SCAN", "starting_structure": "a calculated one from the Alexandria database"}, "values": {"filled_shells": {"Zr 4d": {"electrons_per_atom": 3.2, "centre_eV": -1.4, "lower_mark_eV": -3.2, "upper_mark_eV": -0.2}, "Ta 5d": {"electrons_per_atom": 4.0, "centre_eV": -1.67, "lower_mark_eV": -3.6, "upper_mark_eV": -0.3}}, "states_at_the_fermi_level_per_eV_per_atom": 1.39, "mean_states_per_eV_per_atom_in_ranges_from_the_fermi_level": {"−1.5 to 0 eV": 1.51, "−0.3 to 0 eV": 1.56, "0 to 0.3 eV": 1.3, "0 to 1.5 eV": 0.76}, "shares_at_the_fermi_level_percent": {"Ta 5d": 59, "Zr 4d": 26, "the rest": 15}, "states_at_the_fermi_level_per_eV_per_atom_of_its_element": {"Zr 4d": 1.43, "Ta 5d": 1.1}}, "ground_state": {"method": "r²SCAN", "program": "our DFT code", "energy_above_hull_meV_per_atom": 106, "magnetic_order": "none"}, "notes_on_the_results": {"notes": ["Within 1.5 eV of the Fermi level the density of states, per eV and atom and averaged over about 0.1 eV, is highest (1.65) at −0.25 eV. It stays above half of that from −1.68 to +0.72 eV, which reaches beyond those 1.5 eV. Within 1.5 eV of the Fermi level it is lowest (0.29) at the upper end of that range."]}, "run_times": {"this_property": ["Our DFT code, r²SCAN single point with density of states (4 atoms, 676 k-points, 4,032-point k-mesh for the density of states): 25 s on 4 vCPUs (AMD EPYC)."]}}